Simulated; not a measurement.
{"material": "amorphous P₀.₈Dy₀.₂O₁.₆₇N₀.₄₂ on GaN", "family": "amorphous insulators on GaN and silicon carbide", "design": {"channel": "GaN", "host": "P", "guest": "Dy", "share": 0.2, "nitrogen": 0.2}, "what": "one periodic stack of amorphous P₀.₈Dy₀.₂O₁.₆₇N₀.₄₂ and GaN(0001), with two interfaces", "formula": "Dy8Ga120H18N138O74P32", "method": "Quenched from the melt with the learned potential PET-MAD, and partly relaxed in r²SCAN (our DFT code) with the channel's inner planes held. The barriers use this stack's line-up, HSE06 edges for the channel, and dielectric-dependent PBE0 edges for the vibrating glass. The channel is two mirrored halves, whose backs are capped with hydrogen and face each other across a gap.", "check_against_measurements": {"summary": "Barriers for holes were compared with 18 photoemission values from three groups, mostly of simple oxides on GaN. A change of insulator within one group's values was 0.63 eV off, against 1.03 eV for predicting no change, but among the metal oxides alone it was hardly better than predicting no change. Barriers for electrons failed the same check (1.6 eV off, no better than no change), and oxynitrides, the interface's own dipole and the other properties are unchecked.", "properties": {"barrier for holes": {"bar": "missed, with an error in a change of 0.63 eV, where 0.5 was allowed and predicting no change gives 1.03", "least_change_taken_as_resolved": "0.65 eV"}}, "failed": {"barrier for electrons": "an error in a change of 1.63 eV, against a bar of 0.50 and 1.60 for predicting no change"}}, "known_limit": "Against 12 measured cases on GaN and SiC, ten of this method's conduction edges were within about 0.8 eV, as often high as low. MgO's was about 3 eV too low, and that of an oxide of Al and Ti 1.5 eV too high. So a change in the barrier for electrons between insulators was no better than predicting none. Where our DFT code holds a lanthanide's 4f shell in the core, it uses pslibrary's PAW files with an added f projector. That projector was set by agreement with VASP, so a repeat in VASP isn't wholly independent.", "caveats": ["The learned potential treated Dy as Y. DFT has Dy with its 4f shell in the core, so the edges leave out any 4f levels.", "By our own rule, a cell is partly crystallised if its cations' strongest Bragg peak is over half a perfect crystal's. Glassy ones have 0.15 to 0.4 of it, and some lie between.", "The hybrid's gaps of these glasses can miss those of real films by about 2 eV either way. Silica's is 9.9 eV against a measured 8.9 (Afanas'ev and Stesmans, 2000), and MgO's barriers on GaN are 2.3 eV for holes and 0.1 for electrons, against a measured 1.2 and 2.8 (Supardan and colleagues, 2019)."], "quench_ps": 13.8, "partly_crystallised": false, "strongest_bragg_peak_of_the_cations": 0.235, "barriers_ev": {"electrons": 4.404, "holes": 0.509}, "r2scan_gap_at_one_k_point_ev": 1.127, "largest_force_left_ev_angstrom": 0.083, "structure_from_learned_potential": {"lattice_angstrom": [[9.567, 5.524, 0.0], [-9.567, 5.524, 0.0], [0.0, 0.0, 49.323]], "sites_fractional": [["Ga", 0.9991, 0.5005, 0.5663], ["Ga", 0.1633, 0.8314, 0.5683], ["Ga", 0.9953, 0.9919, 0.5713], ["Ga", 0.168, 0.3398, 0.5684], ["Ga", 0.3283, 0.6702, 0.5669], ["Ga", 0.3338, 0.1694, 0.5676], ["Ga", 0.495, 0.5092, 0.5685], ["Ga", 0.6673, 0.8348, 0.5662], ["Ga", 0.5002, 0.0018, 0.5679], ["Ga", 0.6708, 0.3359, 0.5708], ["Ga", 0.8263, 0.6654, 0.5674], ["Ga", 0.8357, 0.1693, 0.5686], ["N", 0.1623, 0.6682, 0.5544], ["N", 0.332, 0.0004, 0.5561], ["N", 0.1622, 0.165, 0.558], ["N", 0.3293, 0.5035, 0.5537], ["N", 0.4991, 0.8355, 0.5557], ["N", 0.5035, 0.34, 0.5581], ["N", 0.662, 0.6667, 0.554], ["N", 0.8381, 0.0052, 0.556], ["N", 0.6669, 0.1687, 0.5563], ["N", 0.8303, 0.5006, 0.5557], ["N", 0.9976, 0.8312, 0.5554], ["N", 0.0004, 0.3337, 0.555], ["Ga", 0.1661, 0.6669, 0.5153], ["Ga", 0.333, 0.9996, 0.516], ["Ga", 0.1649, 0.166, 0.5169], ["Ga", 0.3329, 0.5002, 0.5153], ["Ga", 0.4999, 0.8333, 0.5158], ["Ga", 0.5017, 0.3353, 0.5169], ["Ga", 0.6658, 0.6662, 0.5153], ["Ga", 0.8352, 0.0015, 0.5162], ["Ga", 0.6672, 0.1674, 0.5163], ["Ga", 0.8324, 0.5, 0.516], ["Ga", 0.9997, 0.8332, 0.5161], ["Ga", 0.0004, 0.3331, 0.5157], ["N", 0.0, 0.5, 0.5032], ["N", 0.1667, 0.8333, 0.5032], ["N", 0.0, 0.0, 0.5032], ["N", 0.1667, 0.3333, 0.5032], ["N", 0.3333, 0.6667, 0.5032], ["N", 0.3333, 0.1667, 0.5032], ["N", 0.5, 0.5, 0.5032], ["N", 0.6667, 0.8333, 0.5032], ["N", 0.5, 0.0, 0.5032], ["N", 0.6667, 0.3333, 0.5032], ["N", 0.8333, 0.6667, 0.5032], ["N", 0.8333, 0.1667, 0.5032], ["Ga", 0.0, 0.5, 0.4635], ["Ga", 0.1667, 0.8333, 0.4635], ["Ga", 0.0, 0.0, 0.4635], ["Ga", 0.1667, 0.3333, 0.4635], ["Ga", 0.3333, 0.6667, 0.4635], ["Ga", 0.3333, 0.1667, 0.4635], ["Ga", 0.5, 0.5, 0.4635], ["Ga", 0.6667, 0.8333, 0.4635], ["Ga", 0.5, 0.0, 0.4635], ["Ga", 0.6667, 0.3333, 0.4635], ["Ga", 0.8333, 0.6667, 0.4635], ["Ga", 0.8333, 0.1667, 0.4635], ["N", 0.1667, 0.6667, 0.4506], ["N", 0.3333, 1.0, 0.4506], ["N", 0.1667, 0.1667, 0.4506], ["N", 0.3333, 0.5, 0.4506], ["N", 0.5, 0.8333, 0.4506], ["N", 0.5, 0.3333, 0.4506], ["N", 0.6667, 0.6667, 0.4506], ["N", 0.8333, 1.0, 0.4506], ["N", 0.6667, 0.1667, 0.4506], ["N", 0.8333, 0.5, 0.4506], ["N", 0.0, 0.8333, 0.4506], ["N", 1.0, 0.3333, 0.4506], ["Ga", 0.1667, 0.6667, 0.4109], ["Ga", 0.3333, 1.0, 0.4109], ["Ga", 0.1667, 0.1667, 0.4109], ["Ga", 0.3333, 0.5, 0.4109], ["Ga", 0.5, 0.8333, 0.4109], ["Ga", 0.5, 0.3333, 0.4109], ["Ga", 0.6667, 0.6667, 0.4109], ["Ga", 0.8333, 1.0, 0.4109], ["Ga", 0.6667, 0.1667, 0.4109], ["Ga", 0.8333, 0.5, 0.4109], ["Ga", 0.0, 0.8333, 0.4109], ["Ga", 1.0, 0.3333, 0.4109], ["N", 0.0, 0.5, 0.3979], ["N", 0.1667, 0.8333, 0.3979], ["N", 0.0, 0.0, 0.3979], ["N", 0.1667, 0.3333, 0.3979], ["N", 0.3333, 0.6667, 0.3979], ["N", 0.3333, 0.1667, 0.3979], ["N", 0.5, 0.5, 0.3979], ["N", 0.6667, 0.8333, 0.3979], ["N", 0.5, 0.0, 0.3979], ["N", 0.6667, 0.3333, 0.3979], ["N", 0.8333, 0.6667, 0.3979], ["N", 0.8333, 0.1667, 0.3979], ["Ga", 0.0, 0.5, 0.3582], ["Ga", 0.1667, 0.8333, 0.3582], ["Ga", 0.0, 0.0, 0.3582], ["Ga", 0.1667, 0.3333, 0.3582], ["Ga", 0.3333, 0.6667, 0.3582], ["Ga", 0.3333, 0.1667, 0.3582], ["Ga", 0.5, 0.5, 0.3582], ["Ga", 0.6667, 0.8333, 0.3582], ["Ga", 0.5, 0.0, 0.3582], ["Ga", 0.6667, 0.3333, 0.3582], ["Ga", 0.8333, 0.6667, 0.3582], ["Ga", 0.8333, 0.1667, 0.3582], ["N", 0.1667, 0.6667, 0.3452], ["N", 0.3333, 1.0, 0.3452], ["N", 0.1667, 0.1667, 0.3452], ["N", 0.3333, 0.5, 0.3452], ["N", 0.5, 0.8333, 0.3452], ["N", 0.5, 0.3333, 0.3452], ["N", 0.6667, 0.6667, 0.3452], ["N", 0.8333, 1.0, 0.3452], ["N", 0.6667, 0.1667, 0.3452], ["N", 0.8333, 0.5, 0.3452], ["N", 0.0, 0.8333, 0.3452], ["N", 1.0, 0.3333, 0.3452], ["H", 0.3333, 1.0, 0.3246], ["H", 0.1667, 0.1667, 0.3246], ["H", 0.3333, 0.5, 0.3246], ["H", 0.5, 0.8333, 0.3246], ["H", 0.6667, 0.6667, 0.3246], ["H", 0.6667, 0.1667, 0.3246], ["H", 0.8333, 0.5, 0.3246], ["H", 0.0, 0.8333, 0.3246], ["H", 1.0, 0.3333, 0.3246], ["Ga", 0.9987, 0.4992, 0.0018], ["Ga", 0.1652, 0.8264, 0.0006], ["Ga", 0.9968, 0.9984, 0.0064], ["Ga", 0.1635, 0.3351, 0.0009], ["Ga", 0.3323, 0.6661, 0.0011], ["Ga", 0.337, 0.1678, 0.9996], ["Ga", 0.5027, 0.5192, 0.9949], ["Ga", 0.6512, 0.8237, 0.9952], ["Ga", 0.4987, 0.0001, 0.0012], ["Ga", 0.6661, 0.3321, 0.002], ["Ga", 0.8283, 0.662, 0.0008], ["Ga", 0.8327, 0.1663, 0.0004], ["N", 0.1643, 0.6641, 0.0149], ["N", 0.3294, 0.9975, 0.0124], ["N", 0.167, 0.1667, 0.0117], ["N", 0.3311, 0.4963, 0.0126], ["N", 0.4976, 0.8354, 0.0136], ["N", 0.4983, 0.3356, 0.0122], ["N", 0.6697, 0.67, 0.0132], ["N", 0.8289, 0.9963, 0.0121], ["N", 0.6666, 0.1658, 0.0133], ["N", 0.8338, 0.5, 0.014], ["N", 0.9986, 0.8309, 0.0119], ["N", 0.9984, 0.3317, 0.0145], ["Ga", 0.167, 0.666, 0.0534], ["Ga", 0.3332, 0.9997, 0.0525], ["Ga", 0.1687, 0.1686, 0.053], ["Ga", 0.3347, 0.4999, 0.0522], ["Ga", 0.5005, 0.8334, 0.0525], ["Ga", 0.4998, 0.3351, 0.0518], ["Ga", 0.6658, 0.6668, 0.052], ["Ga", 0.8298, 0.9986, 0.0526], ["Ga", 0.6668, 0.1668, 0.053], ["Ga", 0.8337, 0.5001, 0.0532], ["Ga", 0.9995, 0.831, 0.0532], ["Ga", 0.0, 0.3334, 0.0533], ["N", 0.0, 0.5, 0.0656], ["N", 0.1667, 0.8333, 0.0656], ["N", 0.0, 0.0, 0.0656], ["N", 0.1667, 0.3333, 0.0656], ["N", 0.3333, 0.6667, 0.0656], ["N", 0.3333, 0.1667, 0.0656], ["N", 0.5, 0.5, 0.0656], ["N", 0.6667, 0.8333, 0.0656], ["N", 0.5, 0.0, 0.0656], ["N", 0.6667, 0.3333, 0.0656], ["N", 0.8333, 0.6667, 0.0656], ["N", 0.8333, 0.1667, 0.0656], ["Ga", 0.0, 0.5, 0.1053], ["Ga", 0.1667, 0.8333, 0.1053], ["Ga", 0.0, 0.0, 0.1053], ["Ga", 0.1667, 0.3333, 0.1053], ["Ga", 0.3333, 0.6667, 0.1053], ["Ga", 0.3333, 0.1667, 0.1053], ["Ga", 0.5, 0.5, 0.1053], ["Ga", 0.6667, 0.8333, 0.1053], ["Ga", 0.5, 0.0, 0.1053], ["Ga", 0.6667, 0.3333, 0.1053], ["Ga", 0.8333, 0.6667, 0.1053], ["Ga", 0.8333, 0.1667, 0.1053], ["N", 0.1667, 0.6667, 0.1183], ["N", 0.3333, 1.0, 0.1183], ["N", 0.1667, 0.1667, 0.1183], ["N", 0.3333, 0.5, 0.1183], ["N", 0.5, 0.8333, 0.1183], ["N", 0.5, 0.3333, 0.1183], ["N", 0.6667, 0.6667, 0.1183], ["N", 0.8333, 1.0, 0.1183], ["N", 0.6667, 0.1667, 0.1183], ["N", 0.8333, 0.5, 0.1183], ["N", 0.0, 0.8333, 0.1183], ["N", 1.0, 0.3333, 0.1183], ["Ga", 0.1667, 0.6667, 0.158], ["Ga", 0.3333, 1.0, 0.158], ["Ga", 0.1667, 0.1667, 0.158], ["Ga", 0.3333, 0.5, 0.158], ["Ga", 0.5, 0.8333, 0.158], ["Ga", 0.5, 0.3333, 0.158], ["Ga", 0.6667, 0.6667, 0.158], ["Ga", 0.8333, 1.0, 0.158], ["Ga", 0.6667, 0.1667, 0.158], ["Ga", 0.8333, 0.5, 0.158], ["Ga", 0.0, 0.8333, 0.158], ["Ga", 1.0, 0.3333, 0.158], ["N", 0.0, 0.5, 0.1709], ["N", 0.1667, 0.8333, 0.1709], ["N", 0.0, 0.0, 0.1709], ["N", 0.1667, 0.3333, 0.1709], ["N", 0.3333, 0.6667, 0.1709], ["N", 0.3333, 0.1667, 0.1709], ["N", 0.5, 0.5, 0.1709], ["N", 0.6667, 0.8333, 0.1709], ["N", 0.5, 0.0, 0.1709], ["N", 0.6667, 0.3333, 0.1709], ["N", 0.8333, 0.6667, 0.1709], ["N", 0.8333, 0.1667, 0.1709], ["Ga", 0.0, 0.5, 0.2106], ["Ga", 0.1667, 0.8333, 0.2106], ["Ga", 0.0, 0.0, 0.2106], ["Ga", 0.1667, 0.3333, 0.2106], ["Ga", 0.3333, 0.6667, 0.2106], ["Ga", 0.3333, 0.1667, 0.2106], ["Ga", 0.5, 0.5, 0.2106], ["Ga", 0.6667, 0.8333, 0.2106], ["Ga", 0.5, 0.0, 0.2106], ["Ga", 0.6667, 0.3333, 0.2106], ["Ga", 0.8333, 0.6667, 0.2106], ["Ga", 0.8333, 0.1667, 0.2106], ["N", 0.1667, 0.6667, 0.2236], ["N", 0.3333, 1.0, 0.2236], ["N", 0.1667, 0.1667, 0.2236], ["N", 0.3333, 0.5, 0.2236], ["N", 0.5, 0.8333, 0.2236], ["N", 0.5, 0.3333, 0.2236], ["N", 0.6667, 0.6667, 0.2236], ["N", 0.8333, 1.0, 0.2236], ["N", 0.6667, 0.1667, 0.2236], ["N", 0.8333, 0.5, 0.2236], ["N", 0.0, 0.8333, 0.2236], ["N", 1.0, 0.3333, 0.2236], ["H", 0.3333, 1.0, 0.2443], ["H", 0.1667, 0.1667, 0.2443], ["H", 0.3333, 0.5, 0.2443], ["H", 0.5, 0.8333, 0.2443], ["H", 0.6667, 0.6667, 0.2443], ["H", 0.6667, 0.1667, 0.2443], ["H", 0.8333, 0.5, 0.2443], ["H", 0.0, 0.8333, 0.2443], ["H", 1.0, 0.3333, 0.2443], ["N", 0.021, 0.3286, 0.834], ["O", 0.1228, 0.6337, 0.6466], ["Dy", 0.6743, 0.0117, 0.6974], ["O", 0.9391, 0.6946, 0.7833], ["P", 0.1492, 0.6525, 0.9513], ["P", 0.6486, 0.1273, 0.8949], ["O", 0.2917, 0.9786, 0.9217], ["O", 0.6345, 0.5539, 0.7849], ["N", 0.0473, 0.3791, 0.7401], ["O", 0.3461, 0.262, 0.652], ["P", 0.6106, 0.4882, 0.8556], ["P", 0.6069, 0.3379, 0.9045], ["N", 0.0095, 0.4684, 0.6931], ["P", 0.0134, 0.8286, 0.7667], ["P", 0.3321, 0.1476, 0.6349], ["O", 0.2184, 0.2709, 0.824], ["P", 0.65, 0.2176, 0.7615], ["O", 0.6919, 0.9488, 0.8316], ["O", 0.0113, 0.3411, 0.9217], ["P", 0.6735, 0.4773, 0.9541], ["N", 0.5387, 0.1396, 0.7053], ["O", 0.9766, 0.4732, 0.6035], ["P", 0.7926, 0.7948, 0.6175], ["N", 0.7798, 0.1938, 0.7555], ["P", 0.9365, 0.2994, 0.7617], ["O", 0.7875, 0.9306, 0.7245], ["O", 0.671, 0.3392, 0.7399], ["N", 0.9683, 0.9141, 0.6091], ["O", 0.162, 0.6651, 0.9206], ["P", 0.6573, 0.924, 0.8609], ["P", 0.3211, 0.5296, 0.6164], ["O", 0.5148, 0.0191, 0.9631], ["O", 0.0961, 0.7743, 0.7022], ["O", 0.1241, 0.7651, 0.9644], ["O", 0.9307, 0.7953, 0.8838], ["O", 0.6802, 0.0847, 0.9238], ["O", 0.5255, 0.4427, 0.9606], ["P", 0.4301, 0.6778, 0.9468], ["Dy", 0.376, 0.4231, 0.7966], ["O", 0.913, 0.8032, 0.7408], ["O", 0.5384, 0.3767, 0.8804], ["O", 0.4432, 0.1058, 0.644], ["Dy", 0.8865, 0.9766, 0.8098], ["N", 0.7112, 0.2906, 0.8951], ["P", 0.1058, 0.2494, 0.8449], ["O", 0.496, 0.0501, 0.8881], ["O", 0.3298, 0.5388, 0.6462], ["O", 0.4691, 0.6335, 0.7765], ["O", 0.7259, 0.4712, 0.8434], ["O", 0.3514, 0.8491, 0.6425], ["N", 0.0201, 0.4997, 0.9622], ["O", 0.7254, 0.0796, 0.8746], ["O", 0.6029, 0.7997, 0.6841], ["O", 0.1592, 0.6397, 0.7332], ["O", 0.6507, 0.679, 0.741], ["P", 0.0711, 0.8738, 0.626], ["P", 0.0599, 0.3756, 0.8044], ["Dy", 0.3465, 0.8363, 0.8994], ["O", 0.497, 0.4691, 0.8371], ["O", 0.6967, 0.3596, 0.9643], ["O", 0.9979, 0.2333, 0.7837], ["P", 0.339, 0.2566, 0.7305], ["O", 0.2359, 0.1741, 0.9189], ["Dy", 0.3363, 0.4141, 0.6808], ["N", 0.2931, 0.6662, 0.9633], ["O", 0.3107, 0.0965, 0.7304], ["N", 0.1585, 0.814, 0.6076], ["O", 0.8569, 0.2083, 0.6064], ["O", 0.7174, 0.3314, 0.6084], ["O", 0.7886, 0.6217, 0.963], ["P", 0.6014, 0.3117, 0.7094], ["O", 0.8821, 0.36, 0.6479], ["O", 0.4608, 0.559, 0.6029], ["P", 0.7862, 0.7935, 0.7246], ["O", 0.0315, 0.9543, 0.782], ["O", 0.8702, 0.2334, 0.9647], ["N", 0.4772, 0.3455, 0.712], ["O", 0.2028, 0.3881, 0.605], ["O", 0.3546, 0.3005, 0.76], ["Dy", 0.7893, 0.5026, 0.8007], ["O", 0.7504, 0.8727, 0.876], ["P", 0.2211, 0.725, 0.6258], ["N", 0.1518, 0.8467, 0.7541], ["P", 0.8578, 0.3408, 0.6164], ["O", 0.6594, 0.2874, 0.7885], ["N", 0.4986, 0.8283, 0.9299], ["O", 0.2583, 0.5183, 0.7082], ["P", 0.4863, 0.9928, 0.6358], ["N", 0.2912, 0.6583, 0.6054], ["O", 0.0894, 0.3205, 0.6642], ["Dy", 0.9185, 0.612, 0.6791], ["O", 0.8523, 0.1998, 0.6861], ["O", 0.9526, 0.4126, 0.788], ["O", 0.7116, 0.8535, 0.6021], ["O", 0.3437, 0.8938, 0.7209], ["O", 0.7155, 0.4041, 0.6902], ["O", 0.3777, 0.5655, 0.9244], ["P", 0.8173, 0.7785, 0.8663], ["N", 0.7869, 0.724, 0.6965], ["P", 0.1766, 0.7884, 0.7276], ["P", 0.4283, 0.0553, 0.7295], ["O", 0.7272, 0.8185, 0.7832], ["O", 0.6739, 0.6278, 0.872], ["O", 0.776, 0.6589, 0.6038], ["O", 0.3491, 0.1744, 0.6048], ["O", 0.1334, 0.3358, 0.9624], ["O", 0.506, 0.8345, 0.8686], ["O", 0.9936, 0.7764, 0.6483], ["O", 0.2052, 0.4778, 0.7954], ["O", 0.834, 0.7892, 0.8358], ["P", 0.6684, 0.7139, 0.674], ["N", 0.5052, 0.0773, 0.7574], ["O", 0.5598, 0.5615, 0.6707], ["O", 0.0007, 0.0933, 0.8463], ["O", 0.5109, 0.0015, 0.6056], ["N", 0.5261, 0.6758, 0.9701], ["O", 0.1864, 0.0137, 0.6404], ["P", 0.003, 0.3499, 0.9522], ["O", 0.6027, 0.0166, 0.6537], ["O", 0.1731, 0.3131, 0.8722], ["N", 0.7565, 0.7826, 0.6474], ["O", 0.7071, 0.961, 0.9641], ["O", 0.2205, 0.2521, 0.7151], ["O", 0.3217, 0.1307, 0.9624], ["Dy", 0.2132, 0.355, 0.9136], ["P", 0.5989, 0.9687, 0.9464], ["P", 0.6204, 0.6771, 0.7729], ["O", 0.6849, 0.4764, 0.9215], ["P", 0.1197, 0.4954, 0.7176], ["O", 0.4836, 0.2345, 0.9225], ["P", 0.9688, 0.3325, 0.6739], ["P", 0.3218, 0.1188, 0.9317]]}, "structure_after_r2scan": {"lattice_angstrom": [[9.567, 5.524, 0.0], [-9.567, 5.524, 0.0], [0.0, 0.0, 49.323]], "sites_fractional": [["Ga", 0.0008, 0.4997, 0.5667], ["Ga", 0.1655, 0.83, 0.5691], ["Ga", 0.997, 0.9894, 0.5725], ["Ga", 0.1701, 0.3388, 0.5688], ["Ga", 0.3307, 0.669, 0.5675], ["Ga", 0.3346, 0.1674, 0.5677], ["Ga", 0.4973, 0.5081, 0.5686], ["Ga", 0.6689, 0.8333, 0.5676], ["Ga", 0.5022, 0.0013, 0.5686], ["Ga", 0.6728, 0.335, 0.571], ["Ga", 0.8285, 0.664, 0.5675], ["Ga", 0.8373, 0.1686, 0.5691], ["N", 0.1645, 0.6672, 0.5546], ["N", 0.334, 0.999, 0.556], ["N", 0.1632, 0.1637, 0.5581], ["N", 0.3315, 0.5029, 0.5538], ["N", 0.5019, 0.8351, 0.5561], ["N", 0.5046, 0.3384, 0.5582], ["N", 0.6641, 0.6666, 0.5541], ["N", 0.8397, 0.0037, 0.5566], ["N", 0.6685, 0.1679, 0.5564], ["N", 0.8321, 0.4995, 0.5556], ["N", 1.0, 0.8304, 0.5557], ["N", 0.0024, 0.3331, 0.5551], ["Ga", 0.1663, 0.667, 0.5156], ["Ga", 0.3333, 0.9992, 0.5163], ["Ga", 0.1647, 0.1656, 0.5172], ["Ga", 0.333, 0.5003, 0.5154], ["Ga", 0.5004, 0.8335, 0.5162], ["Ga", 0.5019, 0.3351, 0.5171], ["Ga", 0.666, 0.6665, 0.5155], ["Ga", 0.8355, 0.0013, 0.5168], ["Ga", 0.6672, 0.1672, 0.5166], ["Ga", 0.8327, 0.4999, 0.5162], ["Ga", 0.0002, 0.8334, 0.5164], ["Ga", 0.0007, 0.3331, 0.516], ["N", 0.0, 0.5, 0.5032], ["N", 0.1667, 0.8333, 0.5032], ["N", 0.0, 0.0, 0.5032], ["N", 0.1667, 0.3333, 0.5032], ["N", 0.3333, 0.6667, 0.5032], ["N", 0.3333, 0.1667, 0.5032], ["N", 0.5, 0.5, 0.5032], ["N", 0.6667, 0.8333, 0.5032], ["N", 0.5, 0.0, 0.5032], ["N", 0.6667, 0.3333, 0.5032], ["N", 0.8333, 0.6667, 0.5032], ["N", 0.8333, 0.1667, 0.5032], ["Ga", 0.0, 0.5, 0.4635], ["Ga", 0.1667, 0.8333, 0.4635], ["Ga", 0.0, 0.0, 0.4635], ["Ga", 0.1667, 0.3333, 0.4635], ["Ga", 0.3333, 0.6667, 0.4635], ["Ga", 0.3333, 0.1667, 0.4635], ["Ga", 0.5, 0.5, 0.4635], ["Ga", 0.6667, 0.8333, 0.4635], ["Ga", 0.5, 0.0, 0.4635], ["Ga", 0.6667, 0.3333, 0.4635], ["Ga", 0.8333, 0.6667, 0.4635], ["Ga", 0.8333, 0.1667, 0.4635], ["N", 0.1667, 0.6667, 0.4506], ["N", 0.3333, 1.0, 0.4506], ["N", 0.1667, 0.1667, 0.4506], ["N", 0.3333, 0.5, 0.4506], ["N", 0.5, 0.8333, 0.4506], ["N", 0.5, 0.3333, 0.4506], ["N", 0.6667, 0.6667, 0.4506], ["N", 0.8333, 1.0, 0.4506], ["N", 0.6667, 0.1667, 0.4506], ["N", 0.8333, 0.5, 0.4506], ["N", 0.0, 0.8333, 0.4506], ["N", 1.0, 0.3333, 0.4506], ["Ga", 0.1667, 0.6667, 0.4109], ["Ga", 0.3333, 1.0, 0.4109], ["Ga", 0.1667, 0.1667, 0.4109], ["Ga", 0.3333, 0.5, 0.4109], ["Ga", 0.5, 0.8333, 0.4109], ["Ga", 0.5, 0.3333, 0.4109], ["Ga", 0.6667, 0.6667, 0.4109], ["Ga", 0.8333, 1.0, 0.4109], ["Ga", 0.6667, 0.1667, 0.4109], ["Ga", 0.8333, 0.5, 0.4109], ["Ga", 0.0, 0.8333, 0.4109], ["Ga", 1.0, 0.3333, 0.4109], ["N", 0.0, 0.5, 0.3979], ["N", 0.1667, 0.8333, 0.3979], ["N", 0.0, 0.0, 0.3979], ["N", 0.1667, 0.3333, 0.3979], ["N", 0.3333, 0.6667, 0.3979], ["N", 0.3333, 0.1667, 0.3979], ["N", 0.5, 0.5, 0.3979], ["N", 0.6667, 0.8333, 0.3979], ["N", 0.5, 0.0, 0.3979], ["N", 0.6667, 0.3333, 0.3979], ["N", 0.8333, 0.6667, 0.3979], ["N", 0.8333, 0.1667, 0.3979], ["Ga", 0.0, 0.5, 0.3582], ["Ga", 0.1667, 0.8333, 0.3582], ["Ga", 0.0, 0.0, 0.3582], ["Ga", 0.1667, 0.3333, 0.3582], ["Ga", 0.3333, 0.6667, 0.3582], ["Ga", 0.3333, 0.1667, 0.3582], ["Ga", 0.5, 0.5, 0.3582], ["Ga", 0.6667, 0.8333, 0.3582], ["Ga", 0.5, 0.0, 0.3582], ["Ga", 0.6667, 0.3333, 0.3582], ["Ga", 0.8333, 0.6667, 0.3582], ["Ga", 0.8333, 0.1667, 0.3582], ["N", 0.1667, 0.6667, 0.3452], ["N", 0.3333, 1.0, 0.3452], ["N", 0.1667, 0.1667, 0.3452], ["N", 0.3333, 0.5, 0.3452], ["N", 0.5, 0.8333, 0.3452], ["N", 0.5, 0.3333, 0.3452], ["N", 0.6667, 0.6667, 0.3452], ["N", 0.8333, 1.0, 0.3452], ["N", 0.6667, 0.1667, 0.3452], ["N", 0.8333, 0.5, 0.3452], ["N", 0.0, 0.8333, 0.3452], ["N", 1.0, 0.3333, 0.3452], ["H", 0.3333, 1.0, 0.3246], ["H", 0.1667, 0.1667, 0.3246], ["H", 0.3333, 0.5, 0.3246], ["H", 0.5, 0.8333, 0.3246], ["H", 0.6667, 0.6667, 0.3246], ["H", 0.6667, 0.1667, 0.3246], ["H", 0.8333, 0.5, 0.3246], ["H", 0.0, 0.8333, 0.3246], ["H", 1.0, 0.3333, 0.3246], ["Ga", 0.9996, 0.4996, 0.0014], ["Ga", 0.1657, 0.8269, 0.0005], ["Ga", 0.9978, 0.9992, 0.0059], ["Ga", 0.1646, 0.3359, 0.0007], ["Ga", 0.3328, 0.6673, 0.0009], ["Ga", 0.3377, 0.1684, 0.9992], ["Ga", 0.5037, 0.5224, 0.9943], ["Ga", 0.6509, 0.8247, 0.9948], ["Ga", 0.4999, 0.0015, 0.0007], ["Ga", 0.6667, 0.3329, 0.0017], ["Ga", 0.8287, 0.6623, 0.0005], ["Ga", 0.8335, 0.1666, 0.9999], ["N", 0.1644, 0.6645, 0.015], ["N", 0.3302, 0.998, 0.0122], ["N", 0.1681, 0.1675, 0.0117], ["N", 0.3321, 0.4977, 0.0126], ["N", 0.4981, 0.8369, 0.0135], ["N", 0.499, 0.3353, 0.0121], ["N", 0.6705, 0.6711, 0.0131], ["N", 0.8302, 0.9975, 0.0121], ["N", 0.668, 0.1669, 0.0131], ["N", 0.8349, 0.5007, 0.0139], ["N", 0.9991, 0.8315, 0.0119], ["N", 0.9992, 0.3325, 0.0144], ["Ga", 0.1668, 0.6659, 0.0534], ["Ga", 0.3335, 0.9998, 0.0523], ["Ga", 0.1689, 0.1688, 0.0528], ["Ga", 0.3348, 0.5001, 0.052], ["Ga", 0.5005, 0.8338, 0.0524], ["Ga", 0.4998, 0.335, 0.0515], ["Ga", 0.6658, 0.6668, 0.0518], ["Ga", 0.8299, 0.9987, 0.0524], ["Ga", 0.6669, 0.1669, 0.0527], ["Ga", 0.8338, 0.5002, 0.053], ["Ga", 0.9994, 0.831, 0.0529], ["Ga", 0.0001, 0.3336, 0.0531], ["N", 0.0, 0.5, 0.0656], ["N", 0.1667, 0.8333, 0.0656], ["N", 0.0, 0.0, 0.0656], ["N", 0.1667, 0.3333, 0.0656], ["N", 0.3333, 0.6667, 0.0656], ["N", 0.3333, 0.1667, 0.0656], ["N", 0.5, 0.5, 0.0656], ["N", 0.6667, 0.8333, 0.0656], ["N", 0.5, 0.0, 0.0656], ["N", 0.6667, 0.3333, 0.0656], ["N", 0.8333, 0.6667, 0.0656], ["N", 0.8333, 0.1667, 0.0656], ["Ga", 0.0, 0.5, 0.1053], ["Ga", 0.1667, 0.8333, 0.1053], ["Ga", 0.0, 0.0, 0.1053], ["Ga", 0.1667, 0.3333, 0.1053], ["Ga", 0.3333, 0.6667, 0.1053], ["Ga", 0.3333, 0.1667, 0.1053], ["Ga", 0.5, 0.5, 0.1053], ["Ga", 0.6667, 0.8333, 0.1053], ["Ga", 0.5, 0.0, 0.1053], ["Ga", 0.6667, 0.3333, 0.1053], ["Ga", 0.8333, 0.6667, 0.1053], ["Ga", 0.8333, 0.1667, 0.1053], ["N", 0.1667, 0.6667, 0.1183], ["N", 0.3333, 1.0, 0.1183], ["N", 0.1667, 0.1667, 0.1183], ["N", 0.3333, 0.5, 0.1183], ["N", 0.5, 0.8333, 0.1183], ["N", 0.5, 0.3333, 0.1183], ["N", 0.6667, 0.6667, 0.1183], ["N", 0.8333, 1.0, 0.1183], ["N", 0.6667, 0.1667, 0.1183], ["N", 0.8333, 0.5, 0.1183], ["N", 0.0, 0.8333, 0.1183], ["N", 1.0, 0.3333, 0.1183], ["Ga", 0.1667, 0.6667, 0.158], ["Ga", 0.3333, 1.0, 0.158], ["Ga", 0.1667, 0.1667, 0.158], ["Ga", 0.3333, 0.5, 0.158], ["Ga", 0.5, 0.8333, 0.158], ["Ga", 0.5, 0.3333, 0.158], ["Ga", 0.6667, 0.6667, 0.158], ["Ga", 0.8333, 1.0, 0.158], ["Ga", 0.6667, 0.1667, 0.158], ["Ga", 0.8333, 0.5, 0.158], ["Ga", 0.0, 0.8333, 0.158], ["Ga", 1.0, 0.3333, 0.158], ["N", 0.0, 0.5, 0.1709], ["N", 0.1667, 0.8333, 0.1709], ["N", 0.0, 0.0, 0.1709], ["N", 0.1667, 0.3333, 0.1709], ["N", 0.3333, 0.6667, 0.1709], ["N", 0.3333, 0.1667, 0.1709], ["N", 0.5, 0.5, 0.1709], ["N", 0.6667, 0.8333, 0.1709], ["N", 0.5, 0.0, 0.1709], ["N", 0.6667, 0.3333, 0.1709], ["N", 0.8333, 0.6667, 0.1709], ["N", 0.8333, 0.1667, 0.1709], ["Ga", 0.0, 0.5, 0.2106], ["Ga", 0.1667, 0.8333, 0.2106], ["Ga", 0.0, 0.0, 0.2106], ["Ga", 0.1667, 0.3333, 0.2106], ["Ga", 0.3333, 0.6667, 0.2106], ["Ga", 0.3333, 0.1667, 0.2106], ["Ga", 0.5, 0.5, 0.2106], ["Ga", 0.6667, 0.8333, 0.2106], ["Ga", 0.5, 0.0, 0.2106], ["Ga", 0.6667, 0.3333, 0.2106], ["Ga", 0.8333, 0.6667, 0.2106], ["Ga", 0.8333, 0.1667, 0.2106], ["N", 0.1667, 0.6667, 0.2236], ["N", 0.3333, 1.0, 0.2236], ["N", 0.1667, 0.1667, 0.2236], ["N", 0.3333, 0.5, 0.2236], ["N", 0.5, 0.8333, 0.2236], ["N", 0.5, 0.3333, 0.2236], ["N", 0.6667, 0.6667, 0.2236], ["N", 0.8333, 1.0, 0.2236], ["N", 0.6667, 0.1667, 0.2236], ["N", 0.8333, 0.5, 0.2236], ["N", 0.0, 0.8333, 0.2236], ["N", 1.0, 0.3333, 0.2236], ["H", 0.3333, 1.0, 0.2443], ["H", 0.1667, 0.1667, 0.2443], ["H", 0.3333, 0.5, 0.2443], ["H", 0.5, 0.8333, 0.2443], ["H", 0.6667, 0.6667, 0.2443], ["H", 0.6667, 0.1667, 0.2443], ["H", 0.8333, 0.5, 0.2443], ["H", 0.0, 0.8333, 0.2443], ["H", 1.0, 0.3333, 0.2443], ["N", 0.0159, 0.3251, 0.8314], ["O", 0.133, 0.631, 0.6472], ["Dy", 0.6812, 0.0114, 0.6995], ["O", 0.9252, 0.668, 0.7819], ["P", 0.1505, 0.6545, 0.9512], ["P", 0.6511, 0.1283, 0.8949], ["O", 0.2899, 0.9791, 0.9213], ["O", 0.628, 0.5275, 0.7862], ["N", 0.0425, 0.3568, 0.7379], ["O", 0.3486, 0.26, 0.6504], ["P", 0.602, 0.4833, 0.8549], ["P", 0.6063, 0.3371, 0.9044], ["N", 0.0099, 0.4621, 0.6927], ["P", 0.0126, 0.8106, 0.7685], ["P", 0.3328, 0.1399, 0.635], ["O", 0.2061, 0.2561, 0.8231], ["P", 0.6422, 0.1942, 0.7612], ["O", 0.6964, 0.9421, 0.8321], ["O", 0.0158, 0.3422, 0.9216], ["P", 0.6751, 0.4782, 0.9538], ["N", 0.5338, 0.1256, 0.7056], ["O", 0.9784, 0.4737, 0.6037], ["P", 0.7954, 0.7864, 0.6185], ["N", 0.772, 0.1738, 0.7523], ["P", 0.9292, 0.2789, 0.7589], ["O", 0.782, 0.9208, 0.7273], ["O", 0.6579, 0.3202, 0.7414], ["N", 0.9723, 0.908, 0.6102], ["O", 0.1648, 0.6681, 0.9207], ["P", 0.6572, 0.9228, 0.8612], ["P", 0.3264, 0.5263, 0.6167], ["O", 0.5177, 0.0238, 0.9628], ["O", 0.0827, 0.7535, 0.7047], ["O", 0.1232, 0.7648, 0.9646], ["O", 0.9004, 0.7747, 0.8918], ["O", 0.6857, 0.0848, 0.9236], ["O", 0.5276, 0.4441, 0.9607], ["P", 0.4305, 0.6804, 0.9465], ["Dy", 0.3704, 0.4059, 0.7954], ["O", 0.9243, 0.8126, 0.7425], ["O", 0.536, 0.3738, 0.8805], ["O", 0.4488, 0.105, 0.6439], ["Dy", 0.8945, 0.966, 0.8123], ["N", 0.7122, 0.291, 0.8954], ["P", 0.1004, 0.2495, 0.8443], ["O", 0.4973, 0.0503, 0.8897], ["O", 0.3368, 0.5344, 0.6464], ["O", 0.4758, 0.6232, 0.7786], ["O", 0.7185, 0.468, 0.8427], ["O", 0.3595, 0.8484, 0.6428], ["N", 0.0226, 0.5004, 0.9621], ["O", 0.725, 0.0809, 0.874], ["O", 0.6145, 0.8051, 0.6841], ["O", 0.1552, 0.6212, 0.7342], ["O", 0.6625, 0.669, 0.7439], ["P", 0.0754, 0.8676, 0.6271], ["P", 0.0547, 0.3597, 0.8012], ["Dy", 0.3449, 0.8368, 0.8978], ["O", 0.4823, 0.4541, 0.8372], ["O", 0.6982, 0.3608, 0.9642], ["O", 0.9881, 0.2134, 0.7819], ["P", 0.3297, 0.2377, 0.7298], ["O", 0.2381, 0.1783, 0.9187], ["Dy", 0.3352, 0.404, 0.6811], ["N", 0.2947, 0.6692, 0.9635], ["O", 0.303, 0.0779, 0.7299], ["N", 0.1644, 0.8116, 0.6082], ["O", 0.8586, 0.2088, 0.6064], ["O", 0.7189, 0.3319, 0.6084], ["O", 0.7897, 0.6222, 0.963], ["P", 0.5947, 0.2965, 0.7103], ["O", 0.8815, 0.3587, 0.6478], ["O", 0.4657, 0.5549, 0.603], ["P", 0.791, 0.7892, 0.7269], ["O", 0.036, 0.929, 0.7869], ["O", 0.8742, 0.2345, 0.9645], ["N", 0.4694, 0.3288, 0.7119], ["O", 0.2073, 0.3855, 0.6051], ["O", 0.3428, 0.2798, 0.7594], ["Dy", 0.7842, 0.4757, 0.8004], ["O", 0.7425, 0.8696, 0.8784], ["P", 0.2292, 0.7234, 0.6264], ["N", 0.1516, 0.8269, 0.7563], ["P", 0.859, 0.341, 0.6165], ["O", 0.6573, 0.2581, 0.789], ["N", 0.497, 0.8308, 0.9298], ["O", 0.2586, 0.5089, 0.7079], ["P", 0.4941, 0.9925, 0.6364], ["N", 0.2976, 0.6561, 0.6057], ["O", 0.0914, 0.318, 0.6629], ["Dy", 0.9117, 0.6015, 0.68], ["O", 0.8554, 0.1932, 0.6851], ["O", 0.9473, 0.3954, 0.7846], ["O", 0.7165, 0.8486, 0.6033], ["O", 0.3344, 0.8753, 0.7206], ["O", 0.7128, 0.3926, 0.6921], ["O", 0.3767, 0.5672, 0.9244], ["P", 0.809, 0.7726, 0.8704], ["N", 0.7913, 0.7228, 0.6984], ["P", 0.1709, 0.7694, 0.7291], ["P", 0.4205, 0.0367, 0.7291], ["O", 0.7346, 0.7945, 0.7879], ["O", 0.6587, 0.6238, 0.8706], ["O", 0.78, 0.6535, 0.6036], ["O", 0.339, 0.1533, 0.6046], ["O", 0.1367, 0.3377, 0.9626], ["O", 0.5047, 0.8376, 0.8684], ["O", 0.9986, 0.7669, 0.6489], ["O", 0.2004, 0.4585, 0.792], ["O", 0.8538, 0.7974, 0.8411], ["P", 0.6722, 0.7101, 0.6758], ["N", 0.4972, 0.054, 0.757], ["O", 0.559, 0.5587, 0.6743], ["O", 0.9947, 0.0964, 0.8493], ["O", 0.5196, 0.001, 0.606], ["N", 0.5265, 0.6778, 0.9699], ["O", 0.19, 0.0056, 0.6424], ["P", 0.0072, 0.3511, 0.9519], ["O", 0.6099, 0.0179, 0.6545], ["O", 0.1752, 0.3285, 0.8702], ["N", 0.7578, 0.7629, 0.6482], ["O", 0.7059, 0.9626, 0.9644], ["O", 0.2125, 0.234, 0.714], ["O", 0.3198, 0.1293, 0.9622], ["Dy", 0.2161, 0.3581, 0.9116], ["P", 0.5997, 0.971, 0.9461], ["P", 0.6256, 0.6598, 0.7755], ["O", 0.6847, 0.4764, 0.9215], ["P", 0.1184, 0.4823, 0.7171], ["O", 0.4847, 0.2351, 0.923], ["P", 0.9709, 0.328, 0.6733], ["P", 0.322, 0.1197, 0.9314]]}, "definitions": "The barrier for holes is the channel's valence edge less the insulator's, and that for electrons is the insulator's conduction edge less the channel's. By our own rule, the glass's valence edge passes over one filled level for every 20 anions, which in oxides usually puts it 0.2 to 0.7 eV under the highest, and with nitrogen can put it further. Its conduction edge passes over up to as many empty levels that are spread over fewer than ten atoms.", "run_times": ["r²SCAN and HSE06 on the channel's crystal in our DFT code (4 atoms): 11 s on 16 vCPUs (Intel Xeon).", "melt, quench and vibrations of the glass with PET-MAD, 6 runs (108 atoms): 1,789 to 2,422 s each on 4 vCPUs (AMD EPYC).", "r²SCAN relaxation of the glass in our DFT code, 5 runs (108 atoms): 237 to 2,821 s each on 16 vCPUs (AMD EPYC, Intel Xeon).", "levels of the glass in our DFT code, once with HSE06 and twice with dielectric-dependent PBE0, 5 runs (108 atoms): 216 to 279 s each on 16 vCPUs (AMD EPYC).", "r²SCAN relaxation of the glass in our DFT code, with no result: 539 s on 16 vCPUs (AMD EPYC).", "melt and quench of the insulator on the channel with PET-MAD, 10 runs (300 atoms): 807 to 5,906 s each on 16 vCPUs (AMD EPYC, Intel Xeon).", "r²SCAN relaxation of the stack in our DFT code, 10 runs (390 atoms): 455 to 2,543 s each on 16 vCPUs (AMD EPYC, Intel Xeon)."]}